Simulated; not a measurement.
{"formula": "WPt2", "space_group": "Immm", "property": "core-level shift in X-ray photoemission", "of": {"line": "Pt 4f", "reference": "platinum, in space group 225"}, "method": {"name": "r²SCAN without spin–orbit coupling, with a core electron lifted to the Fermi level on one atom in a supercell of 27 atoms, and the valence electrons relaxed (ΔSCF). Our own script subtracts the reference crystal's result", "program": "VASP 6.6.1", "known_error": "In our tests on 43 lines of metals it missed the measured shifts by 0.3 eV on average, and Pd's and Pt's in intermetallics were about 0.6 too high."}, "notes": ["A positive shift is a higher binding energy than the reference's. The initial-state part is from the level's depth in the ground state, and the screening part is positive where the hole is screened less well than in the reference. Satellites, vibrations and surfaces are left out.", "The level's depth is from the crystal's own cell, and the screening part from two runs of the supercell with the same settings, with the hole and without. There the hole's atom is a species of its own, and the others may have softer PAW files.", "The reference was calculated at its measured structure."], "structure": {"cell": {"a": 2.773, "b": 3.954, "c": 8.3}, "sites": [["W", "2a", 0, 0, 0], ["Pt", "4i", 0, 0, 0.3369]], "relaxed_in": "r²SCAN", "starting_structure": "a calculated one from the Materials Project"}, "values": {"binding_energy_from_the_fermi_level_eV": 72.2, "binding_energy_shift_eV": 1.13, "initial_state_part_eV": 0.65, "screening_part_eV": 0.48, "counted_from": "the Fermi level", "reference_counted_from": "the Fermi level"}, "ground_state": {"method": "r²SCAN", "program": "our DFT code", "energy_above_hull_meV_per_atom": 0, "magnetic_order": "none"}, "run_times": {"this_property": ["VASP, r²SCAN ground state with its core levels, 2 runs: 17 s (1 atom, 24×24×24 k-mesh) and 2.0 min (3 atoms, 4,608 k-points) on 16 vCPUs (AMD EPYC).", "VASP, r²SCAN ΔSCF core-level binding energy from a ground state and a core-hole run, 2 runs (27 atoms): 4.8 min (4×4×4 k-mesh) and 9.0 min (72 k-points) on 16 vCPUs (AMD EPYC).", "Together these used 4.3 vCPU-hours.", "Its runs, timed or not, include those on its reference."]}}